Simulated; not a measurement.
{"formula": "Hf3Ni4Bi4", "space_group": "I-42m", "property": "band gap", "method": {"name": "HSE06, without phonons or spin–orbit coupling, but for the values that name the coupling", "program": "dft", "known_error": "In our tests on eight compounds of Cr, Fe, Co or Ni without moments, HSE06's gap was always wider than the measured one, by 0.5 to 2.3 eV, about as much as it lay above plain r²SCAN's."}, "notes": ["HSE06's band edges were sought on its k-mesh, at points where the ground state's bands lie at or near their edges, and where its own levels pointed to a narrower gap. So a place that symmetry doesn't fix is usually taken from those bands, and is only rough.", "The change that spin–orbit coupling makes to the gap is from HSE06 made self-consistent with it.", "Coordinates of k are in the reciprocal axes of the conventional cell."], "structure": {"cell": {"a": 6.18, "c": 12.161}, "sites": [["Hf", "2a", 0, 0, 0], ["Hf", "4d", 0, 0.5, 0.25], ["Ni", "8i", 0.2339, 0.2339, 0.1305], ["Bi", "4c", 0, 0.5, 0], ["Bi", "4e", 0, 0, 0.2686]], "relaxed_in": "r²SCAN", "starting_structure": "a calculated one from the Open Quantum Materials Database"}, "values": {"band_gap_eV": 0.56, "gap_type": "indirect", "valence_top_at": "zone-boundary point k = (0.5, 0.5, 0)", "conduction_bottom_at": "zone-boundary point k = (0, 0, 1)", "least_direct_gap_eV": 1.15, "least_direct_gap_at": "near k = (0.13, 0.13, 0)", "band_gap_with_spin_orbit_eV": 0.56, "least_direct_gap_with_spin_orbit_eV": 1.05}, "ground_state": {"method": "r²SCAN", "program": "dft", "energy_above_hull_meV_per_atom": 0, "band_gap_eV": 0.52, "band_gap_with_spin_orbit_eV": 0.51, "magnetic_order": "none"}, "run_times": {"this_property": ["HSE06 single point with band energies, 2 runs (11 atoms): 15 s (16 k-points, bands at 1 k-point) and 48 s (75 k-points, bands at 10 k-points) on 16 vCPUs (AMD EPYC).", "HSE06+SOC single point with band energies (11 atoms, 16 k-points, bands at 1 k-point): 60 s on 32 vCPUs (AMD EPYC).", "Together these used 49 vCPU-minutes."]}}